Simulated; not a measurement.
{"formula": "BaYCuCoO5", "space_group": "P4/nmm", "property": "effective masses", "method": {"name": "r²SCAN+U without spin–orbit coupling or phonons, as the bare bands' conductivity masses, averaged over each edge's carriers at 300 K", "program": "The DFT code and BoltzTraP2 26.3.1", "known_error": "We have no test on magnets, whose masses depend strongly on the functional and the U."}, "notes": ["A carrier's mass is the harmonic mean over directions.", "The distance to the next band is the least at one k-point, among the states within 0.1 eV of the edge.", "The moments are held in their order, which a real crystal may have lost at 300 K. Another order, even of nearly the same energy, can halve or double a heavy mass.", "Values are capped at 50 mₑ. A heavier mass is only rough, and the interpolation's noise can make it far too light.", "These masses can depend strongly on the U, and with the same U two codes differed by a quarter in one of our tests. Real carriers in such a crystal may hop as small polarons, which are left out.", "The remaining notes are on the crystal's structure and ground state.", "r²SCAN binds monovalent Cu in oxides too weakly against divalent Cu and the metal, by about 0.1 eV for each Cu atom in our test against measurement. So it makes Cu₂O unstable against CuO and Cu, though the real one is stable.", "r²SCAN+U can choose the wrong magnetic order, or give one to a crystal that really has none."], "caution": "Some of these results are doubtful; see the notes after them.", "values": {"electron_mass_mₑ": 0.99, "electron_masses_by_direction_mₑ": {"in the ab plane": 0.66, "along c": "over 50"}, "electron_density_of_states_mass_mₑ": 2.2, "effective_density_of_conduction_states_at_300_K_per_cm3": 8.3e+19, "distance_to_the_next_conduction_band_of_its_spin_eV": 0.0, "hole_mass_mₑ": 0.92, "hole_masses_by_direction_mₑ": {"in the ab plane": 0.61, "along c": "over 50"}, "hole_density_of_states_mass_mₑ": 3.6, "effective_density_of_valence_states_at_300_K_per_cm3": 1.7e+20, "distance_to_the_next_valence_band_of_its_spin_eV": 0.0}, "structure": {"origin_choice": 2, "cell": {"a": 5.481, "c": 7.53}, "sites": [["Ba", "2a", 0.75, 0.25, 0], ["Y", "2b", 0.75, 0.25, 0.5], ["Cu", "2c", 0.25, 0.25, 0.2864], ["Co", "2c", 0.25, 0.25, 0.7498], ["O", "2c", 0.25, 0.25, 0.9881], ["O", "8j", 0.0015, 0.0015, 0.6871]], "relaxed_in": "r²SCAN+U (U = 2.3 eV on Co)", "starting_structure": "a calculated one from the Alexandria database"}, "ground_state": {"method": "r²SCAN+U", "program": "dft", "energy_above_hull_meV_per_atom": 8, "magnetic_order": "antiferromagnetic"}, "notes_on_the_results": {"notes": ["Electrons: 0.66 mₑ in the ab plane and 120 along c, with a harmonic mean of 0.99. Their density-of-states mass, with all bands and valleys, is 2.21 mₑ. Two bands of one spin meet at the edge, to within 5 meV.", "Holes: 0.61 mₑ in the ab plane and over 790 along c, with a harmonic mean of 0.92. Their density-of-states mass, with all bands and valleys, is 3.61 mₑ. At the edge's own wavevector, the next band of its spin lies 0.04 eV lower. Among the states within 0.1 eV of the edge, that vertical distance falls to zero.", "The gap of these bands, 0.89 eV, is well under HSE06's, 2.47, but HSE06 can overstate the gaps of such compounds, so either may be the nearer.", "The magnetic cell is twice as large as the crystal's primitive cell. That folds the bands, so the next band can be the same one, brought from another wavevector.", "The remaining notes are on the crystal's structure and ground state.", "One compound that might be among its lowest competing phases, Cu₅Co₁₉O₃₂ (structure by analogy, space group R3m, with 56 atoms in its primitive cell), went uncalculated, so the energy above the hull may be too low.", "Another structure of this formula, one from the Materials Project in space group P4mm, lies 6 meV per atom below the crystal.", "The crystal has moments on Cu, which has no U, and in our tests on such compounds the gap in r²SCAN+U was typically a third of HSE06's."]}, "run_times": {"this_property": ["r²SCAN+U single point with band energies, 9 runs (36 atoms, 100 k-points, spin-polarised): from 27 s (bands at 1 k-point) to 2.6 min (bands at 236 k-points) on 16 vCPUs (AMD EPYC), summing to 14 min.", "BoltzTraP2, band interpolation and Boltzmann transport (36 atoms, 16 bands, 463 irreducible k-points): 11 s on 4 vCPUs (AMD EPYC).", "Together these used 3.8 vCPU-hours."]}}